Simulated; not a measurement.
{"formula": "ZrNiPtZn", "space_group": "F-43m", "property": "Bader charges", "method": {"name": "r²SCAN, with Bader's analysis of the density", "program": "our DFT code", "known_error": "In our tests on over 100 crystals, our DFT code's and VASP's mean charges of an element differed by 0.01 e in the median, and by about 0.3 e at most, in perchlorates, where our DFT code's match a calculation with all the electrons."}, "notes": ["A Bader charge is not an oxidation state: in a salt it's usually smaller, and in an alloy it also counts how the atoms share the space.", "Our own script averages the atoms' charges, and gives any maximum of the density on a bond between two like atoms of a non-metal or metalloid to those atoms.", "Electrons between the atoms, as in an electride, count as an atom's unless the density has a maximum there.", "The values leave out spin–orbit coupling."], "caution": "The crystal's structure or ground state is in some doubt; see the notes after the results.", "structure": {"cell": {"a": 6.26}, "sites": [["Zr", "4a", 0, 0, 0], ["Ni", "4c", 0.25, 0.25, 0.25], ["Pt", "4d", 0.75, 0.75, 0.75], ["Zn", "4b", 0.5, 0.5, 0.5]], "relaxed_in": "r²SCAN", "starting_structure": "a calculated one from the Open Quantum Materials Database"}, "values": {"mean_charges_e": {"Zr": 1.74, "Ni": -0.44, "Pt": -1.55, "Zn": 0.26}, "mean_basin_volumes_Å3": {"Zr": 12.4, "Ni": 14.4, "Pt": 22.0, "Zn": 12.5}}, "ground_state": {"method": "r²SCAN", "program": "our DFT code", "energy_above_hull_meV_per_atom": 82, "magnetic_order": "antiferromagnetic"}, "notes_on_the_results": {"notes": ["The remaining notes are on the crystal's structure and ground state.", "Only some starts reach its moments, and DFT often gives such a metal moments that the real one lacks, so this one's may not be real."]}, "run_times": {"this_property": ["Our DFT code, r²SCAN single point with Bader charges (8 atoms, 1,728 k-points, spin-polarised): 38 s on 16 vCPUs (Intel Xeon)."]}}